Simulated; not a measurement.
{"formula": "YZn3Ga2", "space_group": "Immm", "property": "optical response and colour of a metal", "method": {"name": "r²SCAN", "program": "dft", "known_error": "In our tests on 21 metals, its reflectance near 633 nm missed the measured one by 4 percentage points in the median, but by 19 to 28 in copper, TiN and AuAl₂, and in an earlier test by 38 in VN."}, "notes": ["The spectrum is that of independent particles, without local fields or spin–orbit coupling. The free electrons' damping isn't calculated, but taken as 0.1 eV. The transitions between bands are smeared by 0.1 eV, and their lifetimes, which would smooth peaks and dips, are left out.", "A reflectance is a flat surface's at normal incidence, and the colour is that of its mirror reflection in daylight. They and ε are means over polarisations. The film is free-standing and has that mean ε, and the sunlight is AM1.5G. The sphere is far smaller than the wavelength, and a value for a range is a mean over photon energy.", "The lowest plasmon is taken as the first energy at which ε₁ rises through zero with an ε₂ under 2, or under 5 if that zero is sharp. The strongest peak of energy loss can lie far higher. Over 8 eV ε₁ often grazes zero, so the plasmon can be many eV wide, and another zero could have counted. Its energy hasn't been tested against measurement."], "values": {"unscreened_plasma_energy_of_free_electrons_eV": 3.84, "least_unscreened_plasma_energy_over_polarisations_eV": 3.39, "polarisation_of_plasmon_and_onset": "along c", "lowest_plasmon_eV": 13.85, "interband_onset_eV": null, "reflectance_percent": {"450 nm": 65, "550 nm": 65, "633 nm": 65, "650 nm": 64}, "permittivity_at_633_nm": {"ε1": -1.8, "ε2": 40}, "interband_ε2": {"0.5 eV": 33, "0.75 eV": 36, "1 eV": 42, "1.25 eV": 37, "1.5 eV": 41, "2 eV": 38, "3 eV": 19, "5 eV": 6.2}, "plasmonic_quality_−ε1/ε2_at_633_nm": 0.05, "colour_CIELAB": {"L*": 84, "a*": 0, "b*": 0, "C*": 0}, "sunlight_absorbed_by_an_opaque_piece_percent": 37, "daylight_through_a_10_nm_film_percent": 12, "width_of_hyperbolic_range_eV": 0.0, "absorption_of_a_small_sphere_in_water_um2_per_um3": {"400 to 700 nm": 9.3, "700 to 1350 nm": 3.1}, "mean_interband_ε2_from_800_to_2500_nm": 38}, "structure": {"cell": {"a": 4.293, "b": 7.457, "c": 13.334}, "sites": [["Y", "4i", 0, 0, 0.1345], ["Zn", "4g", 0, 0.3387, 0], ["Zn", "8l", 0, 0.2026, 0.3276], ["Ga", "4h", 0, 0.336, 0.5], ["Ga", "4j", 0.5, 0, 0.3146]], "relaxed_in": "r²SCAN", "starting_structure": "a calculated one from the Alexandria database"}, "ground_state": {"method": "r²SCAN", "program": "dft", "energy_above_hull_meV_per_atom": 92, "magnetic_order": "none"}, "notes_on_the_results": {"notes": ["The free electrons' plasma energy is 3.84 eV (3.9 along a, 3.4 along b and 4.2 along c). The plasmon is given for light polarised along c, where the crystal conducts best. That polarisation's ε₁ first rises through zero at 0.55 eV, but with an ε₂ of 36 that is too damped to count as a plasmon. The lowest zero that is sharp, or has little loss, is the plasmon at 13.85 eV.", "Up to 8 eV, the mean ε₂ of the transitions between bands has a local peak of 42 at 1.0 eV. For light polarised along c, the ε₂ of the transitions between bands is already over 1 at 0.3 eV, the lowest energy that is looked at, so no onset is given. A clear window, in which it stays under 1 just above the plasmon, is looked for only where the plasmon lies under 5 eV.", "At 633 nm, by axis, ε is 0.51 + 36i along a, −0.57 + 41i along b and −5.4 + 41i along c. Depending on the polarisation, it reflects 63% along a, 65% along b and 67% along c, a contrast of 4 points.", "The absorption of a small sphere of it in water has no strong, clear peak between 0.5 and 5 eV, but rises to 75 μm² per μm³ by 5 eV. The sphere's plasmon needs ε₁ near −3.5 and a small ε₂.", "From 0.53 eV to 0.86 eV, ε₁ is negative for one polarisation and positive for another, and that is the widest of several such stretches. But to count as hyperbolic it has to be larger in size than ε₂ in both, and no such range is 0.05 eV wide. Within that stretch it comes nearest at 0.54 eV, where ε is −5.0 + 59i along a, 2.8 + 35i along b and −0.99 + 36i along c."]}, "run_times": {"this_property": ["r²SCAN single point with independent-particle optics (12 atoms, 300 k-points, 150-point k-mesh for the optics, 147 bands, k·p interpolation between the k-points): 3.0 min on 4 vCPUs (Intel Xeon)."]}}